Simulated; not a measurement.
{"material": "amorphous Co₆₅Fe₂₂Nb₁₃", "nominal_atomic_percent": {"Co": 65.0, "Fe": 22.0, "Nb": 13.0}, "how_its_cells_were_made": "The learned potential PET-OMat-S 1.0 cooled 4 melts of about 100 atoms (starting temperature 1800 to 1900 K) at 15 to 43 K/ps, with its pressure corrected to DFT's, to 45% of their starting temperature, and then to 300 K in a few ps. VASP, in r²SCAN at one k-point, with collinear spin from a ferromagnetic start, then relaxed each glass's atoms and volume at 0 K. So fast a quench leaves more disorder than a real glass has, and the composition may really crystallise or unmix.", "cell": "Number 3 of 3. One cell's values scatter about the glass's.", "atoms_in_the_cell": {"Co": 65, "Fe": 22, "Nb": 13}, "structure": {"method": "A learned potential's quench, relaxed in r²SCAN by VASP.", "cubic_cell_side_angstrom": 10.636, "positions_angstrom": {"Co": [[5.48, 6.03, 6.33], [5.35, 8.4, 5.85], [0.04, 8.29, 8.96], [0.82, 8.59, 2.65], [5.31, 9.07, 2.41], [8.58, 3.57, 5.24], [8.13, 0.97, 0.7], [1.13, 10.34, 10.16], [3.11, 9.09, 1.16], [9.51, 7.95, 4.02], [9.03, 2.34, 3.01], [9.14, 2.39, 9.48], [2.28, 3.06, 4.39], [10.33, 1.34, 0.72], [5.47, 2.88, 1.79], [0.26, 5.75, 7.4], [3.39, 0.61, 0.22], [1.82, 6.32, 9.03], [3.03, 9.18, 3.66], [7.29, 9.53, 1.35], [6.72, 0.9, 2.78], [0.78, 9.95, 4.66], [6.01, 4.63, 0.07], [10.24, 7.9, 6.35], [7.45, 2.63, 7.54], [3.51, 7.03, 5.36], [5.52, 1.6, 6.62], [8.83, 6.74, 8.04], [6.57, 8.21, 7.84], [1.82, 5.36, 5.0], [7.82, 3.35, 1.2], [7.23, 9.39, 4.05], [4.8, 1.43, 8.84], [6.7, 2.56, 9.94], [9.92, 9.46, 0.76], [6.31, 5.24, 2.34], [1.64, 2.31, 0.01], [9.58, 10.62, 9.4], [1.79, 7.59, 7.1], [7.72, 7.61, 5.75], [6.19, 3.62, 5.65], [1.33, 7.63, 4.76], [10.09, 6.03, 9.91], [6.95, 3.33, 3.5], [0.58, 1.81, 8.26], [7.11, 5.58, 4.61], [6.98, 10.12, 6.4], [9.67, 3.56, 7.27], [2.97, 5.45, 7.15], [9.14, 9.92, 5.48], [0.45, 4.04, 9.13], [2.62, 8.88, 9.05], [2.96, 9.35, 6.09], [5.45, 7.25, 3.87], [1.26, 3.66, 6.56], [9.55, 7.24, 1.64], [4.73, 2.23, 4.17], [0.39, 6.19, 3.08], [2.01, 4.82, 0.16], [4.03, 4.96, 1.32], [3.85, 3.63, 6.13], [8.76, 5.15, 3.03], [3.94, 5.27, 9.43], [8.19, 4.5, 9.28], [3.68, 7.16, 10.56]], "Fe": [[5.72, 0.82, 0.55], [7.51, 7.41, 2.74], [9.05, 1.03, 7.2], [4.2, 0.47, 2.37], [0.0, 4.0, 4.06], [9.63, 5.81, 5.36], [7.61, 5.16, 6.99], [1.88, 4.52, 2.49], [2.49, 0.8, 4.0], [7.99, 5.78, 0.64], [0.75, 2.19, 2.65], [4.7, 10.05, 7.52], [4.16, 7.41, 7.95], [1.55, 0.06, 1.87], [4.1, 2.99, 10.44], [5.71, 7.12, 1.03], [2.7, 0.64, 8.71], [3.12, 2.55, 2.1], [6.24, 6.41, 9.23], [2.67, 3.33, 8.49], [7.63, 1.34, 4.97], [8.75, 9.14, 7.68]], "Nb": [[4.38, 4.74, 3.94], [7.1, 0.24, 8.85], [10.23, 4.16, 1.09], [1.14, 7.54, 0.46], [0.67, 10.08, 7.29], [2.84, 1.41, 6.42], [10.61, 1.67, 5.28], [5.03, 10.54, 4.76], [5.19, 9.1, 9.98], [8.2, 8.15, 10.11], [3.06, 6.91, 2.61], [5.45, 4.0, 8.13], [9.4, 10.45, 2.95]]}}, "density": {"method": "The volume that VASP's r²SCAN gave after the learned potential's quench.", "known_error": "Against 31 measured amorphous metals it was 3% high on average, and its root-mean-square error in a change was 9%.", "g_per_cm3": 8.65}}